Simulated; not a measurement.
{"formula": "Sc2Cu2Bi", "space_group": "P4/mbm", "property": "orbital make-up of the electronic states", "method": {"name": "r²SCAN, with Löwdin's projections of the states", "program": "our DFT code", "known_error": "In our tests on 61 crystals, our DFT code and VASP agreed within 0.05 eV on a centre and 1 point on a share nine times in ten, but another choice of orbitals often changes a share by 10 to 60% of itself, and typically moves a centre by 0.1 eV, or by 0.3 for an early metal's d and 0.7 for a metal's p."}, "notes": ["Our DFT code projects the states on free atoms' orbitals, made orthogonal by Löwdin's method, and our own script averages over energy, so counts and shares are approximate.", "A shell's centre is the mean energy of the middle 80% of its filled states, over all its element's atoms, and its marks are the means around their 10% and 90% points. Its count includes its share of the bonds, so a formally empty shell has one too.", "Energies are from the Fermi level, and states are counted down to −12 eV, or −17 for Sc 3d, Bi 6s and Bi 6p. A shell may have gaps between its marks, so its centre is a mean and needn't be a level. Weight in a distant band can pull a mark far out, and the centre too.", "Densities of states are of both spins, and are converged to about 5%, except beside narrow peaks and in dips. Those at the Fermi level are averaged over about 0.1 eV, so beside a steep edge they take in its tail.", "The rest of the states lies in shells that aren't named, such as most elements' outer s, or in no orbital, as between the atoms. Most metals' empty p shells aren't projected on, so their neighbours' counts and shares take in part of that weight.", "The d shell of Sc is wide enough to take in part of the neighbours' states, so its weight in the filled states and at the Fermi level can be too high.", "These states are calculated without spin–orbit coupling, which would split Bi 6p."], "values": {"filled_shells": {"Sc 3d": {"electrons_per_atom": 1.9, "centre_eV": -1.82, "lower_mark_eV": -4.8, "upper_mark_eV": -0.3}, "Cu 3d": {"electrons_per_atom": 9.7, "centre_eV": -3.43, "lower_mark_eV": -4.1, "upper_mark_eV": -2.6}, "Bi 6s": {"electrons_per_atom": 1.7, "centre_eV": -11.63, "lower_mark_eV": -12.2, "upper_mark_eV": -6.9}, "Bi 6p": {"electrons_per_atom": 4.0, "centre_eV": -3.41, "lower_mark_eV": -5.7, "upper_mark_eV": -0.9}}, "states_at_the_fermi_level_per_eV_per_atom": 0.31, "mean_states_per_eV_per_atom_in_ranges_from_the_fermi_level": {"−1.5 to 0 eV": 0.58, "−0.3 to 0 eV": 0.51, "0 to 0.3 eV": 0.31, "0 to 1.5 eV": 0.71}, "shares_at_the_fermi_level_percent": {"Sc 3d": 64, "Cu 3d": 6, "Bi 6p": 6, "Bi 6s": 1, "the rest": 23}, "states_at_the_fermi_level_per_eV_per_atom_of_its_element": {"Sc 3d": 0.5, "Cu 3d": 0.05, "Bi 6s": 0.01, "Bi 6p": 0.089}}, "structure": {"cell": {"a": 6.978, "c": 3.886}, "sites": [["Sc", "4g", 0.1648, 0.6648, 0], ["Cu", "4h", 0.3791, 0.8791, 0.5], ["Bi", "2b", 0, 0, 0.5]], "relaxed_in": "r²SCAN", "starting_structure": "a calculated one from the Alexandria database"}, "ground_state": {"method": "r²SCAN", "program": "our DFT code", "energy_above_hull_meV_per_atom": 104, "magnetic_order": "none"}, "notes_on_the_results": {"notes": ["Within 1.5 eV of the Fermi level the density of states, per eV and atom and averaged over about 0.1 eV, is highest (1.10) at +1.40 eV. Within 1.5 eV of the Fermi level it is lowest (0.30) at +0.05 eV."]}, "run_times": {"this_property": ["Our DFT code, r²SCAN single point with density of states (10 atoms, 225 k-points, 1,700-point k-mesh for the density of states): 21 s on 16 vCPUs (AMD EPYC)."]}}